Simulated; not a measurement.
{"formula": "NbW3Be8", "space_group": "P3m1", "property": "Bader charges", "method": {"name": "r²SCAN, with Bader's analysis of the density", "program": "our DFT code", "known_error": "In our tests on over 100 crystals, our DFT code's and VASP's mean charges of an element differed by 0.01 e in the median, and by about 0.3 e at most, in perchlorates, where our DFT code's match a calculation with all the electrons."}, "notes": ["Sites are numbered by element in the order of the structure's list, and are given only where an element's atoms differ by 0.05 e or more.", "A Bader charge is not an oxidation state: in a salt it's usually smaller, and in an alloy it also counts how the atoms share the space.", "Our own script averages the atoms' charges, and gives any maximum of the density on a bond between two like atoms of a non-metal or metalloid to those atoms.", "Electrons between the atoms, as in an electride, count as an atom's unless the density has a maximum there.", "The values leave out spin–orbit coupling."], "structure": {"cell": {"a": 4.487, "c": 7.356}, "sites": [["Nb", "1a", 0, 0, 0], ["W", "1a", 0, 0, 0.375], ["W", "1b", "1/3", "2/3", 0.4986], ["W", "1b", "1/3", "2/3", 0.866], ["Be", "1c", "2/3", "1/3", 0.4344], ["Be", "1c", "2/3", "1/3", 0.9329], ["Be", "3d", 0.4959, 0.5041, 0.1877], ["Be", "3d", 0.8366, 0.1634, 0.683]], "relaxed_in": "r²SCAN", "starting_structure": "a calculated one, made by putting other elements into a structure from the Materials Project or the Crystallography Open Database and relaxing it with the learned potential PET-OMat"}, "values": {"mean_charges_e": {"Nb": 0.67, "W": -1.54, "Be": 0.49}, "charges_of_unlike_sites_e": {"W1": -1.72, "W2": -1.22, "W3": -1.69, "Be1": 0.71, "Be2": 0.42, "Be3": 0.37, "Be4": 0.57}, "mean_basin_volumes_Å3": {"Nb": 14.2, "W": 21.9, "Be": 6.0}}, "ground_state": {"method": "r²SCAN", "program": "our DFT code", "energy_above_hull_meV_per_atom": 6, "magnetic_order": "none"}, "run_times": {"this_property": ["Our DFT code, r²SCAN single point with Bader charges (12 atoms, 847 k-points): 5.0 min on 4 vCPUs (Intel Xeon)."]}}